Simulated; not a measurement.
{"material": "amorphous Fe₆₈B₁₆Ni₁₄Si₂", "nominal_atomic_percent": {"B": 16.0, "Fe": 68.0, "Ni": 14.0, "Si": 2.0}, "how_its_cells_were_made": "The learned potential PET-OMat-S 1.0 cooled 4 melts of about 100 atoms (starting temperature 2600 to 2700 K) at 72 to 73 K/ps, with its pressure corrected to DFT's, to 45% of their starting temperature, and then to 300 K in a few ps. VASP, in r²SCAN at one k-point, with collinear spin from a ferromagnetic start, then relaxed each glass's atoms and volume at 0 K. So fast a quench leaves more disorder than a real glass has, and the composition may really crystallise or unmix.", "cell": "Number 2 of 4. One cell's values scatter about the glass's.", "atoms_in_the_cell": {"B": 16, "Fe": 68, "Ni": 14, "Si": 2}, "structure": {"method": "A learned potential's quench, relaxed in r²SCAN by VASP.", "cubic_cell_side_angstrom": 10.236, "positions_angstrom": {"B": [[2.97, 0.99, 2.46], [2.73, 4.51, 1.54], [9.91, 9.67, 4.01], [3.32, 0.77, 6.15], [7.82, 7.28, 6.56], [1.65, 8.08, 0.7], [3.49, 0.94, 9.59], [3.16, 4.16, 4.43], [5.03, 7.19, 2.44], [4.22, 8.51, 7.97], [7.47, 2.83, 2.83], [5.29, 5.61, 7.36], [8.17, 6.91, 9.84], [8.82, 8.6, 3.25], [8.74, 9.38, 8.57], [0.08, 4.43, 7.18]], "Fe": [[3.64, 7.6, 1.01], [8.08, 4.57, 4.15], [9.75, 2.51, 7.72], [5.17, 0.01, 7.38], [5.7, 3.72, 4.02], [9.32, 5.09, 8.97], [2.52, 7.93, 9.1], [3.64, 2.11, 7.92], [6.68, 5.66, 5.67], [2.65, 8.52, 3.35], [10.13, 3.55, 5.24], [6.81, 8.62, 2.79], [6.79, 8.52, 8.91], [3.88, 2.78, 5.69], [7.94, 7.15, 4.42], [5.82, 1.58, 9.21], [7.43, 9.46, 6.87], [0.55, 4.74, 1.01], [3.5, 3.17, 10.23], [9.72, 2.94, 10.21], [1.95, 4.29, 6.2], [1.94, 2.23, 4.32], [2.64, 10.02, 7.96], [4.66, 5.37, 1.02], [8.52, 8.86, 0.43], [4.87, 6.77, 9.12], [1.18, 6.0, 7.96], [5.87, 3.49, 6.91], [0.36, 7.64, 4.03], [5.91, 3.28, 1.32], [7.77, 10.09, 4.62], [9.84, 1.15, 5.15], [5.7, 7.65, 6.74], [9.85, 2.64, 2.83], [9.2, 7.57, 8.08], [3.37, 6.73, 7.15], [2.58, 5.66, 9.94], [3.6, 4.49, 7.9], [1.61, 4.28, 3.23], [4.44, 1.24, 1.13], [3.82, 2.97, 2.76], [6.57, 10.21, 0.81], [8.62, 0.46, 2.59], [9.64, 6.07, 6.02], [10.16, 0.08, 7.36], [9.35, 8.67, 5.75], [1.22, 8.08, 6.84], [8.25, 4.12, 6.74], [2.22, 6.42, 4.92], [7.83, 2.33, 4.74], [8.54, 0.93, 9.27], [5.74, 1.42, 5.54], [1.65, 6.54, 2.12], [1.72, 2.47, 1.44], [0.13, 6.92, 10.19], [6.13, 1.1, 3.05], [7.61, 1.63, 7.04], [0.48, 9.24, 9.48], [1.51, 9.92, 5.31], [0.23, 8.81, 1.9], [2.43, 10.01, 0.8], [1.31, 1.36, 9.23], [1.11, 0.46, 2.99], [8.74, 6.8, 1.88], [5.0, 7.23, 4.45], [1.39, 3.71, 8.76], [7.09, 5.33, 0.27], [6.25, 7.53, 0.76]], "Ni": [[8.43, 4.31, 1.79], [7.8, 2.02, 1.0], [3.59, 8.86, 5.9], [7.53, 3.34, 9.0], [7.15, 6.02, 8.12], [1.59, 1.84, 6.69], [10.16, 0.81, 0.87], [3.8, 5.6, 3.14], [4.34, 5.21, 5.59], [4.62, 9.34, 2.32], [10.0, 5.49, 3.51], [4.6, 9.43, 9.77], [3.8, 0.56, 4.18], [6.44, 5.79, 2.79]], "Si": [[5.44, 4.22, 9.24], [5.56, 9.41, 4.82]]}}, "density": {"method": "The volume that VASP's r²SCAN gave after the learned potential's quench.", "known_error": "Against 31 measured amorphous metals it was 3% high on average, and its root-mean-square error in a change was 9%.", "g_per_cm3": 7.51}}